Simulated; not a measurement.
{"series": "Pd adatoms on metals' bcc (100) faces", "what_changes": "the substrate's metal", "about": "These values are gathered from the members' own records, and the series may have further members that aren't given here. A pair of members is compared in the methods that have both. The methods disagree on it if two put it in opposite orders, each by more than any stated margin, and it's otherwise too close to tell if one is within that margin. Signs are counted likewise. A percentage is null where the mean size is within the margin. Agreement between methods doesn't show that they're right.", "quantities": [{"quantity": "adsorption energy, in eV", "methods_and_checks": ["Plane-wave PAW in the DFT code. Sites and paths were searched on a learned potential that was corrected to each member's first method, and were converged in every semilocal one, while any hybrid's values are single points. An adsorption energy is from the clean slab and the free atom, and is negative where the atom binds. Against 26 measured adsorption energies of metal atoms, nearly all on metals, r²SCAN+rVV10's median error is 26% (0.53 eV; always guessing the measured median gives 15%), and it binds too strongly in 21. That misses our mark of 10%."], "members": [{"member": "Fe(100)", "note": "Its own record lists a doubt.", "RPBE": -3.692, "r²SCAN+rVV10": -4.804}, {"member": "Nb(100)", "r²SCAN+rVV10": -5.417, "PBEsol": -5.451, "RPBE": -4.319}, {"member": "Mo(100)", "note": "Its own record lists a doubt.", "PBEsol": -5.047, "r²SCAN+rVV10": -4.99, "RPBE": -3.902}, {"member": "Ta(100)", "r²SCAN+rVV10": -5.696, "PBEsol": -5.695, "RPBE": -4.558}, {"member": "W(100)", "note": "Its own record lists a doubt.", "r²SCAN+rVV10": -5.29, "PBEsol": -5.312, "RPBE": -4.159}], "agreement": {"margin": 0.02, "all methods": {"on_each_member's_sign": {"agree": 5, "disagree": 0}, "on_each_pair's_order": {"agree": 10, "disagree": 0}}, "r²SCAN+rVV10 against RPBE": {"on_each_member's_sign": {"agree": 5, "disagree": 0}, "on_each_pair's_order": {"agree": 10, "disagree": 0}, "mean_difference": -1.11, "mean_absolute_difference_as_percent_of_the_mean_size": 27.0, "mean_absolute_difference_in_changes_between_members_as_percent_of_their_mean_size": 6.2}, "PBEsol against RPBE": {"on_each_member's_sign": {"agree": 4, "disagree": 0}, "on_each_pair's_order": {"agree": 6, "disagree": 0}, "mean_difference": -1.14, "mean_absolute_difference_as_percent_of_the_mean_size": 27.0, "mean_absolute_difference_in_changes_between_members_as_percent_of_their_mean_size": 3.3}}}, {"quantity": "barrier for hopping, in the easiest direction, in eV", "methods_and_checks": ["Plane-wave PAW in the DFT code. Sites and paths were searched on a learned potential that was corrected to each member's first method, and were converged in every semilocal one, while any hybrid's values are single points. A barrier for hopping is the highest saddle on the lowest route that was found from the adatom's lowest site to a copy of it, less that site's energy. On flat faces, mostly of metals, r²SCAN+rVV10's barriers have a median error of 26% against 87 measurements, which misses our mark of 20%."], "members": [{"member": "Nb(100)", "r²SCAN+rVV10": 1.118, "PBEsol": 1.132, "RPBE": 0.929}, {"member": "Mo(100)", "note": "Its own record lists a doubt.", "PBEsol": 0.758, "r²SCAN+rVV10": 0.704, "RPBE": 0.579}, {"member": "Ta(100)", "r²SCAN+rVV10": 1.211, "PBEsol": 1.219, "RPBE": 0.995}, {"member": "W(100)", "note": "Its own record lists a doubt.", "r²SCAN+rVV10": 0.713, "PBEsol": 0.79, "RPBE": 0.602}], "agreement": {"margin": 0.02, "all methods": {"on_each_member's_sign": {"agree": 4, "disagree": 0}, "on_each_pair's_order": {"agree": 5, "disagree": 0, "too_close_to_tell": 1}}, "PBEsol against r²SCAN+rVV10": {"on_each_member's_sign": {"agree": 4, "disagree": 0}, "on_each_pair's_order": {"agree": 5, "disagree": 0, "too_close_to_tell": 1}, "mean_difference": 0.0382, "mean_absolute_difference_as_percent_of_the_mean_size": 4.1, "mean_absolute_difference_in_changes_between_members_as_percent_of_their_mean_size": 12.8}, "RPBE against r²SCAN+rVV10": {"on_each_member's_sign": {"agree": 4, "disagree": 0}, "on_each_pair's_order": {"agree": 5, "disagree": 0, "too_close_to_tell": 1}, "mean_difference": -0.16, "mean_absolute_difference_as_percent_of_the_mean_size": 17.1, "mean_absolute_difference_in_changes_between_members_as_percent_of_their_mean_size": 19.7}}}, {"quantity": "barrier for exchange with a surface atom, in eV", "methods_and_checks": ["Plane-wave PAW in the DFT code. Sites and paths were searched on a learned potential that was corrected to each member's first method, and were converged in every semilocal one, while any hybrid's values are single points. In an exchange the adatom takes a surface atom's place, and that atom becomes the adatom. On flat faces, mostly of metals, r²SCAN+rVV10's barriers have a median error of 26% against 87 measurements, which misses our mark of 20%."], "members": [{"member": "Nb(100)", "r²SCAN+rVV10": 1.359, "PBEsol": 1.244, "RPBE": 1.362}, {"member": "Mo(100)", "note": "Its own record lists a doubt.", "PBEsol": 0.901, "r²SCAN+rVV10": 1.109, "RPBE": 1.021}], "agreement": {"margin": 0.02, "all methods": {"on_each_member's_sign": {"agree": 2, "disagree": 0}, "on_each_pair's_order": {"agree": 1, "disagree": 0}}, "PBEsol against r²SCAN+rVV10": {"on_each_member's_sign": {"agree": 2, "disagree": 0}, "on_each_pair's_order": {"agree": 1, "disagree": 0}, "mean_difference": -0.161, "mean_absolute_difference_as_percent_of_the_mean_size": 13.1, "mean_absolute_difference_in_changes_between_members_as_percent_of_their_mean_size": 37.2}, "RPBE against r²SCAN+rVV10": {"on_each_member's_sign": {"agree": 2, "disagree": 0}, "on_each_pair's_order": {"agree": 1, "disagree": 0}, "mean_difference": -0.0425, "mean_absolute_difference_as_percent_of_the_mean_size": 3.7, "mean_absolute_difference_in_changes_between_members_as_percent_of_their_mean_size": 36.4}}}]}